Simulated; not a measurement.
{"formula": "Ca4As2Se", "space_group": "Fd-3m", "property": "refractive index and optical absorption", "method": {"name": "r²SCAN+rVV10 by independent particles, moved to HSE06's gap, without excitons, local fields, phonons or spin–orbit coupling", "program": "dft", "known_error": "In our tests on 54 crystals with direct gaps over 1.2 eV, it missed the refractive index measured below the gap by 3% on average, while Abbe numbers were about a quarter too high, and absorption near the edge was often only half the measured."}, "notes": ["The onsets share the error of HSE06's gap. In our tests on 150 semiconductors to which it gave 1 to 4 eV, HSE06 missed the measured gap by 0.3 eV on average, and was up to about 1 eV too narrow in ionic ones.", "The remaining notes are on the crystal's structure and ground state.", "The gap in r²SCAN+rVV10 is typically 20 to 30% too narrow, by our tests."], "caution": "Some of these results are doubtful; see the notes after them.", "values": {"refractive_index_at_long_wavelengths": 2.33, "electronic_permittivity": 5.43, "refractive_index_at_589_nm": 2.58, "abbe_number": null, "onset_of_direct_absorption_at_1_per_μm_eV": 2.83, "onset_above_band_gap_eV": 1.11, "onset_of_direct_absorption_at_10_per_μm_eV": 2.97, "direct_absorption_at_589_nm_per_μm": 0.097, "efficiency_of_an_ideal_solar_cell_0.5_μm_thick_by_direct_absorption_percent": 7.0}, "structure": {"origin_choice": 2, "cell": {"a": 12.198}, "sites": [["Ca", "32e", 0.2368, 0.2368, 0.2368], ["As", "16c", 0, 0, 0], ["Se", "8b", 0.375, 0.375, 0.375]], "relaxed_in": "r²SCAN+rVV10", "starting_structure": "a calculated one from the Alexandria database"}, "ground_state": {"method": "r²SCAN+rVV10", "program": "dft", "energy_above_hull_meV_per_atom": 128, "magnetic_order": "none"}, "notes_on_the_results": {"notes": ["Every transition is moved up by 0.36 eV, which makes the least direct gap 1.72 eV, as in HSE06. That is also its band gap.", "The transition across r²SCAN+rVV10's least direct gap, at Γ, is weak: its Kane energy 2|p|²/m is 0.18 eV, as a mean over polarisations. That is summed over the 3 transitions within about 0.03 eV of the lowest. The first transition at that point whose mean Kane energy is 1 eV or more lies 1.14 eV higher.", "Direct absorption that is under 1 per μm, but can still matter in a thick piece, begins at the least direct gap of 1.72 eV.", "Up to 9 eV, the mean ε₂, smoothed by 0.1 eV, has peaks of 8.1 at 3.9 eV, 7.7 at 5.0 eV and 6.8 at 5.8 eV.", "Light of 589 nm lies above the direct gap, so the index there is the real part of a complex one, which we haven't tested and which can change fast with the wavelength. The index rises by 0.2840 from 656 to 486 nm, for an Abbe number of 5.6, which doesn't count, since the crystal absorbs at or near those wavelengths.", "Sunlight (AM1.5G) offers 21.9 mA/cm² above the band gap of 1.72 eV, of which a film 500 nm thick on a mirror, with no reflection at its front, absorbs 5.5. With only the radiative loss of a perfect absorber with that gap, a film's efficiency would be 7.0%.", "Spin–orbit coupling, which is left out, narrows the band gap by 0.05 eV, and may move the onsets by as much."]}, "run_times": {"this_property": ["HSE06 single point with band energies (14 atoms, 4×4×4 k-mesh, bands at 1 k-point): 32 s on 16 vCPUs (AMD EPYC).", "r²SCAN+rVV10 single point with independent-particle optics (14 atoms, 4×4×4 k-mesh, 205 bands, k·p interpolation between the k-points): 51 s on 4 vCPUs (AMD EPYC).", "r²SCAN+rVV10 single point with independent-particle optics (14 atoms, 4×4×4 k-mesh, 1 k-point for the optics, 63 empty bands): 28 s on 4 vCPUs (AMD EPYC).", "Together these used 14 vCPU-minutes."]}}